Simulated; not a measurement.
{"property": "XPS core-level shifts at a defect", "host": "bixbyite Y₂O₃", "formula": "Y2O3", "space_group": "Ia-3", "defect": "Ca on a site of Y next to Si on a site of Y", "symbol": "Ca_Y–Si_Y(0)", "charge": 0, "series": ["Core-level shifts of Ca in bixbyite Y₂O₃", "Core-level shifts of Si in bixbyite Y₂O₃", "Core-level shifts of the host's atoms around a guest on a site of Y next to Si on a site of Y in bixbyite Y₂O₃"], "method": "Every value is calculated by DFT, and not measured, in the plane-wave PAW program VASP 6.6.1. The cell has 160 sites, on a lattice from r²SCAN in our DFT code, with one mean-value k-point, a cutoff of 410 eV and the PAW files Ca_sv, O, Si_GW and Y_sv. The start is the lowest state of this charge in an earlier search of many sites, shapes and spins, in r²SCAN and HSE06. Its relaxation is in the meta-GGA r²SCAN, as a closed shell. That state's bonds, charges and core levels are used to choose at most three atoms, within 5.5 Å of the defect. On that structure, r²SCAN, the screened hybrid HSE06 and the GGA PBEsol give each one's binding energy as the difference of two total energies (ΔSCF), without and with a whole core hole. Its electron leaves the cell, the valence electrons relax, and the atoms and the other core electrons are held. The hole has no spin, and there is no spin–orbit coupling. Such an energy holds a constant of the PAW file, so only its shift is given, from a reference in the same supercell. Our own code aligns each cell with the perfect one by its far atoms' core levels, and takes out the potential of a charged defect's images, as Kumagai and Oba's point charges (Phys. Rev. B 89, 195205) in the crystal's calculated static permittivity. Bader charges are from critic2, with the smooth valence density summed in the whole density's basins, so they can differ from all-electron ones. The warm-ups start from neutral atoms' density, which in a charged cell draws a harmless warning from VASP's mixer (BRMIX).", "definitions": "A positive shift is to a higher binding energy. It's that between two peaks of one sample, with one Fermi level, in the limit of few defects. A defect that moves the Fermi level also moves all the peaks together, which isn't counted. A charged defect's own potential is counted, with no screening by free carriers or by a nearby defect of the other sign. The initial-state part is from the Kohn–Sham core level in the ground state, and the screening part is the rest, which is negative where the electrons screen the hole better than at the reference. The final state is the one that an SCF with a closed shell reached, and there are no satellites, widths or intensities. Few atoms lie beside a dilute defect, so a shift doesn't show that its peak could be seen. A small v is a vacancy.", "lab_check": "This method missed its lab check, whose mark was a mean miss of 25%. On 36 shifts of a host's atom with one or two known bonds changed, r²SCAN's mean miss was 0.63 eV, or 56% of the measured shifts' mean size (59% in HSE06 and 52% in PBEsol). Of the 34 that were measured at 0.3 eV or more, it gave 33 the right sign and 1 almost no shift, but it gave the smaller shift of Si–H in silicon the wrong sign. All are lines of O, C, Si, Ge or As, so no metal's line was checked, and none was measured at a lone defect in a bulk crystal. They are of the same bond at a surface, at an interface or in a film, where its strain, screening and charge differ. Our shift was too large in 13 of the 14 where our defect was charged (mostly O–H), and too small in 15 of the 22 where it was neutral. On 6 shifts between two forms of a guest, mostly in heavily doped or implanted samples, r²SCAN's mean miss was 2.55 eV (89%), with every sign right. Most of that miss is from two shifts in SiO₂ between forms of opposite charge, which it made about 2.5 times too large.", "known_error": "In our tests in r²SCAN, a cell about twice as large moved 35 shifts at 16 charged defects by a mean 0.02 eV (1.5% of their mean size) and at most 0.08, and 12 shifts at 6 neutral ones by a mean 0.04 eV (6%) and at most 0.15, at a deep defect in silicon. A cutoff of 600 eV with harder PAW files for the light elements moved 20 shifts by a mean 0.01 eV (0.7%). Like atoms' core levels in the perfect cells differ by up to 0.04 eV, and mostly by under 0.01, so a shift of under 0.1 eV means little. Searching 61 defects again, with three times the random moves, found a lower state at 7 of their 183 stable charges (4%).", "notes": ["In our tests on a few gas molecules, the frozen core of this PAW file for Si made Si 2p shifts about 10% larger than all-electron ΔSCF's in PySCF with bonds to F or Cl, and about 20% with bonds to O."], "lines": [{"line": "Ca 2p", "atom": "Ca1", "which": "the defect's own Ca", "neighbours_in_r²SCAN": "6 O at 2.26 to 2.78 Å", "Bader_charge_in_r²SCAN_e": 1.57, "against": "the line of Ca_Y(-1) in the same crystal", "shift_eV": {"r²SCAN": 0.53, "HSE06": 0.56, "PBEsol": 0.49}, "agreement_between_methods": "The three methods agree on the sign. They span 0.07 eV, or 13% of their mean size.", "parts_in_r²SCAN_eV": {"initial_state": 0.58, "screening": -0.05}, "alignment_and_images_included_in_r²SCAN_eV": 0.22, "reference_sites_in_r²SCAN": [{"neighbours": "6 O at 2.37 Å", "Bader_charge_e": 1.57}]}, {"line": "Si 2p", "atom": "Si2", "which": "the defect's own Si", "neighbours_in_r²SCAN": "4 O at 1.67 to 1.69 Å", "Bader_charge_in_r²SCAN_e": 3.16, "against": "the line of Si_Y(+1) in the same crystal", "shift_eV": {"r²SCAN": -0.29, "HSE06": -0.29, "PBEsol": -0.28}, "agreement_between_methods": "The three methods agree on the sign. They span 0.01 eV, or 3% of their mean size.", "parts_in_r²SCAN_eV": {"initial_state": -0.3, "screening": 0.01}, "alignment_and_images_included_in_r²SCAN_eV": -0.25, "reference_sites_in_r²SCAN": [{"neighbours": "4 O at 1.69 Å", "Bader_charge_e": 3.16}]}, {"line": "O 1s", "atom": "O3", "which": "the O whose bonds the defect changes most, or one of several such, which is on or near a site of its own, 1.7 Å from the nearest part of the defect", "neighbours_in_r²SCAN": "1 Si at 1.67 Å, 2 Y at 2.53 to 2.55 Å and 1 Ca at 2.78 Å", "Bader_charge_in_r²SCAN_e": -1.6, "against": "the line of O in the perfect crystal", "shift_eV": {"r²SCAN": 0.76, "HSE06": 0.74, "PBEsol": 0.64}, "agreement_between_methods": "The three methods agree on the sign. They span 0.12 eV, or 17% of their mean size.", "parts_in_r²SCAN_eV": {"initial_state": 0.37, "screening": 0.39}, "alignment_and_images_included_in_r²SCAN_eV": -0.02, "reference_sites_in_r²SCAN": [{"neighbours": "4 Y at 2.25 to 2.33 Å", "Bader_charge_e": -1.47}]}], "structure_in_r²SCAN": {"shape": "One Ca lies on a 6-fold site of Y, with 6 O at 2.26 to 2.78 Å. One Si lies 0.34 Å from a 6-fold site of Y, with 4 O at 1.67 to 1.69 Å. Those two atoms are 4.01 Å apart. The site of Y that holds Ca is of kind 2 of 2, which has 6 O at 2.25 to 2.33 Å in the perfect crystal. The site of Y that holds Si is of kind 2 of 2, which has 6 O at 2.25 to 2.33 Å in the perfect crystal.", "largest_force_eV_per_Å": 0.03, "triplet_above_the_closed_shell_at_this_structure_and_k_point_eV": 4.65, "nearest_and_most_shifted_atoms": {"columns": "atom, x, y and z (Å from the defect's middle), Bader charge (e), and initial-state shift (eV; Ca 2p, O 1s, Si 2p and Y 3d) from its own site in the perfect crystal, or for one of the defect's own atoms from its reference", "rows": ["Ca1 -1.506 -1.327 0.025 +1.57 +0.58", "Si2 1.506 1.327 -0.025 +3.16 -0.30", "O3 0.549 0.295 -0.922 -1.60 +0.37", "O4 2.516 2.399 -0.854 -1.60 +0.66", "O5 2.414 0.357 1.023 -1.59 +0.80", "O6 0.575 2.282 1.017 -1.59 +0.80", "O7 0.126 -2.428 1.146 -1.46 -0.23", "O8 -2.400 0.066 1.671 -1.46 -0.31", "O9 -2.717 0.196 -1.305 -1.47 -0.19", "O10 -2.368 -2.757 -1.675 -1.47 -0.33", "O11 -2.827 -2.890 1.287 -1.46 -0.24", "O12 3.284 -0.247 -1.844 -1.42 -0.53", "O13 -0.309 2.872 -1.845 -1.42 -0.53", "Y14 -3.832 -1.356 2.617 +2.21 -0.19", "Y15 -1.189 -3.655 2.613 +2.19 -0.07", "Y16 -3.807 1.286 0.326 +2.20 -0.05", "Y17 4.458 3.932 0.030 +2.19 +0.41"]}, "references": {"Ca_Y(-1)": "One Ca lies on a 6-fold site of Y, with 6 O at 2.37 Å. The site of Y that holds Ca is of kind 1 of 2, which has 6 O at 2.28 Å in the perfect crystal.", "Si_Y(+1)": "One Si lies 0.36 Å from a 6-fold site of Y, with 4 O at 1.69 Å. The site of Y that holds Si is of kind 2 of 2, which has 6 O at 2.25 to 2.33 Å in the perfect crystal."}, "primitive_cell_Å": ["5.3045 5.3045 5.3045", "5.3045 -5.3045 -5.3045", "-5.3045 5.3045 -5.3045"], "supercell_matrix": [[-1, 1, 0], [0, -1, 1], [1, 2, 1]], "nearest_image_Å": 15}, "run_times": ["r²SCAN relaxation in VASP, with core levels and a triplet's single point, 3 runs (160 atoms): 1,304 to 2,084 s each on 16 vCPUs (AMD EPYC, Intel Xeon).", "r²SCAN relaxation of the perfect cell in VASP, with core levels and Bader charges (160 atoms): 566 s on 16 vCPUs (AMD EPYC).", "r²SCAN single point in VASP, and its Bader charges in critic2, 4 runs (160 atoms): 398 to 779 s each on 16 vCPUs (AMD EPYC).", "r²SCAN single points without a core hole and with each, in VASP, from a semilocal warm-up, 4 runs (160 atoms): 598 to 2,322 s each on 16 vCPUs (AMD EPYC, Intel Xeon).", "HSE06 single point without a core hole, in VASP, from a semilocal warm-up, 4 runs (160 atoms): 2,794 to 4,170 s each on 16 vCPUs (AMD EPYC, Intel Xeon).", "HSE06 single point with a core hole, in VASP, from a semilocal warm-up, 6 runs (160 atoms): 2,977 to 5,864 s each on 16 vCPUs (AMD EPYC, Intel Xeon).", "PBEsol single points without a core hole and with each, in VASP, from a semilocal warm-up, 4 runs (160 atoms): 494 to 973 s each on 16 vCPUs (AMD EPYC, Intel Xeon).", "PBEsol single point without a core hole, in VASP, from a semilocal warm-up (160 atoms): 256 s on 16 vCPUs (AMD EPYC)."]}